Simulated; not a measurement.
{"formula": "TaICl3", "space_group": "Immm", "property": "orbital make-up of the electronic states", "method": {"name": "r²SCAN+rVV10, with Löwdin's projections of the states", "program": "our DFT code", "known_error": "In our tests on 61 crystals, our DFT code and VASP agreed within 0.05 eV on a centre and 1 point on a share nine times in ten, but another choice of orbitals often changes a share by 10 to 60% of itself, and typically moves a centre by 0.1 eV, or by 0.3 for an early metal's d and 0.7 for a metal's p."}, "notes": ["Our DFT code projects the states on free atoms' orbitals, made orthogonal by Löwdin's method, and our own script averages over energy, so counts and shares are approximate.", "A shell's centre is the mean energy of the middle 80% of its filled states, over all its element's atoms, and its marks are the means around their 10% and 90% points. Its count includes its share of the bonds, so a formally empty shell has one too.", "Energies are from the valence-band top, and states are counted down to −17 eV. A shell may have gaps between its marks, so its centre is a mean and needn't be a level. Weight in a distant band can pull a mark far out, and the centre too.", "The shares of the highest filled and the lowest empty state are means over any states that are degenerate with them. Those within 0.3 eV can differ, since a flatter band nearby can outweigh that state.", "The rest of the states lies in shells that aren't named, such as most elements' outer s, or in no orbital, as between the atoms. Most metals' empty p shells aren't projected on, so their neighbours' counts and shares take in part of that weight.", "These states are calculated without spin–orbit coupling, which would split I 5p and Ta 5d.", "The remaining notes are on the crystal's structure and ground state.", "The gap of a halide in r²SCAN+rVV10 is typically 25 to 35% too narrow, by our tests."], "structure": {"cell": {"a": 7.156, "b": 8.07, "c": 9.682}, "sites": [["Ta", "4e", 0.2943, 0, 0], ["I", "4i", 0, 0, 0.2035], ["Cl", "4j", 0.5, 0, 0.2], ["Cl", "8n", 0.2624, 0.2843, 0]], "relaxed_in": "r²SCAN+rVV10", "starting_structure": "a calculated one, made by putting other elements into a structure from the Materials Project or the Crystallography Open Database and relaxing it with the learned potential PET-OMat"}, "values": {"filled_shells": {"Ta 5d": {"electrons_per_atom": 3.6, "centre_eV": null, "lower_mark_eV": null, "upper_mark_eV": 0.0}, "I 5p": {"electrons_per_atom": 5.2, "centre_eV": -1.78, "lower_mark_eV": -3.9, "upper_mark_eV": -0.6}, "Cl 3p": {"electrons_per_atom": 5.3, "centre_eV": -3.48, "lower_mark_eV": -5.2, "upper_mark_eV": -1.7}}, "shares_within_0.3_eV_of_the_valence_band_top_percent": {"Ta 5d": 75, "I 5p": 11, "Cl 3p": 10, "the rest": 4}, "shares_within_0.3_eV_of_the_conduction_band_bottom_percent": {"Ta 5d": 66, "Cl 3p": 27, "I 5p": 2, "the rest": 4}, "shares_of_the_highest_filled_state_percent": {"Ta 5d": 70, "I 5p": 19, "Cl 3p": 7, "the rest": 4}, "shares_of_the_lowest_empty_state_percent": {"Ta 5d": 66, "Cl 3p": 26, "I 5p": 3, "the rest": 5}}, "ground_state": {"method": "r²SCAN+rVV10", "program": "our DFT code", "energy_above_hull_meV_per_atom": 17, "magnetic_order": "none"}, "notes_on_the_results": {"notes": ["Part of Ta 5d lies far down, among the s bands, which pull its lower mark down to −10.1 eV, and can pull its centre too, which comes out at −3.36 eV, so neither is given as a value."]}, "run_times": {"this_property": ["Our DFT code, r²SCAN+rVV10 single point with density of states (10 atoms, 5×5×5 k-mesh, 10×10×10 k-mesh for the density of states): 38 s on 16 vCPUs (Intel Xeon)."]}}